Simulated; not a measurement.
{"formula": "V6O11F", "space_group": "Pm", "property": "refractive index and optical absorption", "method": {"name": "r²SCAN+U by independent particles, moved to HSE06's gap, without excitons, local fields, phonons or spin–orbit coupling", "program": "dft", "known_error": "We have no test on magnets, and in our tests on 54 other crystals with direct gaps over 1.2 eV, it missed the refractive index measured below the gap by 3% on average."}, "notes": ["HSE06 can hold up moments and open a false gap in a compound that is really a metal, as many with one d electron or a mixed valence are.", "The onsets share the error of HSE06's gap. In our tests on seven magnetic oxides of Ti or V, HSE06's gap was 0.9 to 2.2 eV wider than the measured one.", "Coordinates of k are in the reciprocal axes of the conventional cell.", "The remaining notes are on the crystal's structure and ground state.", "In our tests on oxides, the gap in r²SCAN with a U missed measured ones by 0.5 eV on average, and was about as often too wide as too narrow.", "r²SCAN+U can choose the wrong magnetic order, or give one to a crystal that really has none.", "With a U, an order of the d orbitals can distort a crystal far more than it really does."], "caution": "Some of these results are doubtful; see the notes after them.", "structure": {"cell": {"a": 6.453, "b": 2.982, "c": 9.91, "beta": 108.92}, "sites": [["V", "1a", 0, 0, 0], ["V", "1a", 0.2791, 0, 0.6649], ["V", "1a", 0.6109, 0, 0.3324], ["V", "1b", 0.1408, 0.5, 0.3318], ["V", "1b", 0.5047, 0.5, 0.9973], ["V", "1b", 0.7777, 0.5, 0.6677], ["O", "1a", 0.068, 0, 0.1968], ["O", "1a", 0.198, 0, 0.4684], ["O", "1a", 0.4135, 0, 0.8671], ["O", "1a", 0.5502, 0, 0.138], ["O", "1a", 0.7374, 0, 0.5283], ["O", "1a", 0.8689, 0, 0.799], ["O", "1b", 0.1009, 0.5, 0.6697], ["O", "1b", 0.1818, 0.5, 0.9995], ["O", "1b", 0.4368, 0.5, 0.3331], ["O", "1b", 0.5034, 0.5, 0.6631], ["O", "1b", 0.7772, 0.5, 0.9994], ["F", "1b", 0.8287, 0.5, 0.3339]], "relaxed_in": "r²SCAN+U (U = 1 eV on V)", "starting_structure": "a calculated one from the Alexandria database"}, "values": {"refractive_index_at_long_wavelengths": 3.05, "electronic_permittivity": 9.3, "refractive_index_at_589_nm": 2.39, "refractive_index_at_589_nm_by_polarisation": {"at 30° from c": 2.09, "along b": 2.59, "at 11° from a": 2.7}, "birefringence_at_long_wavelengths": 0.656, "birefringence_at_589_nm": 0.61, "abbe_number": null, "onset_of_direct_absorption_at_1_per_μm_eV": 1.33, "onset_above_band_gap_eV": 0.26, "onset_of_direct_absorption_at_10_per_μm_eV": 1.43, "direct_absorption_at_589_nm_per_μm": 32, "efficiency_of_an_ideal_solar_cell_0.5_μm_thick_by_direct_absorption_percent": 25.2}, "ground_state": {"method": "r²SCAN+U", "program": "dft", "energy_above_hull_meV_per_atom": 14, "magnetic_order": "ferromagnetic"}, "notes_on_the_results": {"notes": ["Every transition is moved up by 0.77 eV, which makes the least direct gap 1.33 eV, as in HSE06. The band gap in HSE06 is 1.08 eV, and without phonons nothing is absorbed between the two. The calculated cell is nearly 3 copies of a smaller one, whose bands it folds together, so the least direct gap here may be an indirect gap of that smaller cell.", "The transition across r²SCAN+U's least direct gap, at a point near k = (0.5, 0.3, −0.49) in this cell's folded zone, is weak: its Kane energy 2|p|²/m is 0.02 eV, as a mean over polarisations. No transition at that point up to 3.0 eV higher has a mean Kane energy of 1 eV. But absorption is strong just above that gap, so the transition across the least direct gap doesn't describe the edge.", "The polarisations' onsets lie close together: their spread, from where one reaches 1 per μm to where all do, is 0.06 eV.", "Up to 8 eV, the mean ε₂, smoothed by 0.1 eV, has peaks of 10 at 1.8 eV and 8.2 at 4.7 eV.", "Light of 589 nm lies above the direct gap, so the index there is the real part of a complex one, which we haven't tested and which can change fast with the wavelength. The mean index doesn't rise from 656 nm to 486, where it is 2.92 and 2.30, so it has no Abbe number.", "Sunlight (AM1.5G) offers 44.6 mA/cm² above the band gap of 1.08 eV, of which a film 500 nm thick on a mirror, with no reflection at its front, absorbs 35.0 by direct transitions. With only the radiative loss of a perfect absorber with that gap, a film's efficiency would be 25.2%. That is as uncertain as the absorption near the edge.", "The shift exceeds the gap that it corrects, so the strength of the absorption near the edge is uncertain. Where that absorption is strong, the index is uncertain too, even at long wavelengths. In a magnet one shift for all transitions is crude, and those within an ion's own shell, which colour many such crystals, are missing.", "The remaining notes are on the crystal's structure and ground state.", "The crystal's relaxation began in space group Amm2 with 18 atoms in the primitive cell, and didn't keep that symmetry."]}, "run_times": {"this_property": ["HSE06 single point with band energies (18 atoms, 50 k-points, bands at 11 k-points, spin-polarised): 56 s on 16 vCPUs (AMD EPYC).", "r²SCAN+U single point with independent-particle optics (18 atoms, 216 k-points, 108-point k-mesh for the optics, 154 bands, k·p interpolation between the k-points, spin-polarised): 68 s on 16 vCPUs (Intel Xeon).", "r²SCAN+U single point with independent-particle optics (18 atoms, 216 k-points, 1 k-point for the optics, 53 empty bands, spin-polarised): 99 s on 16 vCPUs (AMD EPYC).", "Together these used 59 vCPU-minutes."]}}